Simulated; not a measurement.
{"formula": "Y3Cu2", "space_group": "P4/mbm", "property": "orbital make-up of the electronic states", "method": {"name": "r²SCAN, with Löwdin's projections of the states", "program": "our DFT code", "known_error": "In our tests on 61 crystals, our DFT code and VASP agreed within 0.05 eV on a centre and 1 point on a share nine times in ten, but another choice of orbitals often changes a share by 10 to 60% of itself, and typically moves a centre by 0.1 eV, or by 0.3 for an early metal's d and 0.7 for a metal's p."}, "notes": ["Our DFT code projects the states on free atoms' orbitals, made orthogonal by Löwdin's method, and our own script averages over energy, so counts and shares are approximate.", "A shell's centre is the mean energy of the middle 80% of its filled states, over all its element's atoms, and its marks are the means around their 10% and 90% points. Its count includes its share of the bonds, so a formally empty shell has one too.", "Energies are from the Fermi level, and states are counted down to −12 eV, or −17 for Y 4d. A shell may have gaps between its marks, so its centre is a mean and needn't be a level. Weight in a distant band can pull a mark far out, and the centre too.", "Densities of states are of both spins, and are converged to about 5%, except beside narrow peaks and in dips. Those at the Fermi level are averaged over about 0.1 eV, so beside a steep edge they take in its tail.", "The rest of the states lies in shells that aren't named, such as most elements' outer s, or in no orbital, as between the atoms. Most metals' empty p shells aren't projected on, so their neighbours' counts and shares take in part of that weight.", "The d shell of Y is wide enough to take in part of the neighbours' states, so its weight in the filled states and at the Fermi level can be too high."], "caution": "The crystal's structure or ground state is in some doubt; see the notes after the results.", "structure": {"cell": {"a": 7.108, "c": 4.666}, "sites": [["Y", "2a", 0, 0, 0], ["Y", "4h", 0.169, 0.669, 0.5], ["Cu", "4g", 0.3803, 0.8803, 0]], "relaxed_in": "r²SCAN", "starting_structure": "a guess, made by putting other elements into another crystal's structure, and relaxing or resizing it with learned potentials"}, "values": {"filled_shells": {"Y 4d": {"electrons_per_atom": 2.1, "centre_eV": -1.4, "lower_mark_eV": -3.6, "upper_mark_eV": -0.2}, "Cu 3d": {"electrons_per_atom": 9.7, "centre_eV": -3.18, "lower_mark_eV": -3.6, "upper_mark_eV": -2.6}}, "states_at_the_fermi_level_per_eV_per_atom": 0.96, "mean_states_per_eV_per_atom_in_ranges_from_the_fermi_level": {"−1.5 to 0 eV": 0.71, "−0.3 to 0 eV": 1.13, "0 to 0.3 eV": 0.69, "0 to 1.5 eV": 1.04}, "shares_at_the_fermi_level_percent": {"Y 4d": 73, "Cu 3d": 4, "the rest": 23}, "states_at_the_fermi_level_per_eV_per_atom_of_its_element": {"Y 4d": 1.17, "Cu 3d": 0.097}}, "ground_state": {"method": "r²SCAN", "program": "our DFT code", "energy_above_hull_meV_per_atom": 43, "magnetic_order": "none"}, "notes_on_the_results": {"notes": ["Within 1.5 eV of the Fermi level the density of states, per eV and atom and averaged over about 0.1 eV, is highest (1.52) at −0.30 eV. It stays above half of that from −0.47 to +0.08 eV. Within 1.5 eV of the Fermi level it is lowest (0.21) at −1.30 eV.", "The remaining notes are on the crystal's structure and ground state.", "Another structure of this formula, one from Alexandria in space group Cmmm, lies 7 meV per atom below the crystal."]}, "run_times": {"this_property": ["Our DFT code, r²SCAN single point with density of states (10 atoms, 200 k-points, 1,400-point k-mesh for the density of states): 29 s on 16 vCPUs (Intel Xeon)."]}}